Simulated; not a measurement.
{"formula": "Ca5Ge2N6", "space_group": "C2/c", "property": "spin–orbit splittings at the band edges", "method": {"name": "r²SCAN with spin–orbit coupling", "program": "dft", "known_error": "In our tests on 11 semiconductors with no atom heavier than tellurium, r²SCAN's split-off energies were typically 5% under the measured ones (in Carrier and Wei, arXiv:cond-mat/0403409), while its gaps are usually too narrow, and its spin splittings have had only one test against measurement (Sakano et al., arXiv:1205.3005)."}, "notes": ["The bands, and so the gap, were made self-consistent with spin–orbit coupling, with no atom moved.", "The crystal has an inversion, which with time reversal keeps every level twofold, so no band's spins are split.", "Coordinates of k are in the reciprocal axes of the conventional cell.", "The remaining notes are on the crystal's structure and ground state.", "The gap in r²SCAN is typically 20 to 30% too narrow, by our tests."], "values": {"r²SCAN_gap_without_the_coupling_eV": 2.53, "r²SCAN_gap_with_the_coupling_eV": 2.53, "valence_top_at": "zone-boundary point k = (1, 0, 0)", "conduction_bottom_at": "Γ", "valence_spin_splitting_meV": 0, "valence_spin_splitting_coefficient_α_eV_Å": 0, "conduction_spin_splitting_meV": 0, "conduction_spin_splitting_coefficient_α_eV_Å": 0}, "structure": {"cell": {"a": 10.171, "b": 6.001, "c": 12.987, "beta": 99.45}, "sites": [["Ca", "4e", 0, 0.1219, 0.25], ["Ca", "8f", 0.0753, 0.2466, 0.0055], ["Ca", "8f", 0.1513, 0.4084, 0.7157], ["Ge", "8f", 0.2199, 0.3731, 0.4201], ["N", "8f", 0.0495, 0.4587, 0.3707], ["N", "8f", 0.1522, 0.0286, 0.6553], ["N", "8f", 0.2284, 0.0482, 0.4363]], "relaxed_in": "r²SCAN", "starting_structure": "a calculated one from the Materials Project"}, "ground_state": {"method": "r²SCAN", "program": "dft", "energy_above_hull_meV_per_atom": 14, "magnetic_order": "none"}, "notes_on_the_results": {"notes": ["Without the coupling, neither edge is a threefold level that lies clear of the other bands, so no split-off energy is given.", "The remaining notes are on the crystal's structure and ground state.", "The crystal lies 14 meV per atom above another structure of this formula, one built by analogy with a form of Ca₅Si₂N₆, in space group C2/m."]}, "run_times": {"this_property": ["r²SCAN+SOC single point with band energies (26 atoms, 24 k-points, with a search for the band edges over many further k-points): 27 s on 16 vCPUs (AMD EPYC)."]}}